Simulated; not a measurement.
{"material": "amorphous Hf₅₇Ti₄₃ oxide", "family": "amorphous high-κ oxides", "design": {"base": "Hf", "second": "Ti", "second_percent": 43, "third": null, "third_percent": 0, "fourth": null, "fourth_percent": 0, "nitrogen": 0}, "nominal_atomic_percent": {"Hf": 19.0, "O": 66.67, "Ti": 14.33}, "method": "One cell of this glass, which learned potentials quenched from the melt and DFT then relaxed. One cell's values scatter about the glass's. Springs kept the hot anions from pairing. So fast a quench leaves more disorder than a real glass has, and the composition may really crystallise or unmix. VASP then calculated the cells in r²SCAN+rVV10 at one k-point, without spin. A cell counts as relaxed if no force is over 0.15 eV/Å. A learned potential proposes how the ions follow a strain or a field, and directions in which it slides are pinned. That can leave one cell's modulus a fifth too high. The moduli are Voigt's averages, an upper bound. Neighbours are counted within 1.32 times the cation's usual distance to its three nearest anions, and their means are over the cations. The mean bond length averages each kind of bond's median. The formation energy is from the elements' crystals and molecules, whose runs had their own cutoff and k-meshes, with no correction. The electrons' responses are plain r²SCAN's. The spectrum is of independent electrons on a finer mesh, with the empty bands raised by HSE06's shift. Tauc's line is fitted where α is 30,000 to 200,000 per cm, and no gap is given where it ends well below the cells' lowest transitions. The index is at 633 nm, from ε∞ in a finite field, with that spectrum's dispersion.", "check_against_measurements": {"summary": "Against measurements on dense films and bulk glasses of oxides and oxynitrides, this method's mean error, and its root-mean-square error in a change, were: density 1% low and 5% (45 cases); Young's modulus 18% low and 21% (29 cases); index 1% high and 3% (34 cases); dielectric constant κ 3% low and 37% (76 cases); Tauc gap 13% low and 23% (31 cases, and 1 with no value). Over amorphous materials of all sorts, they were 1% high and 2% for 50 bond lengths, and 1% high and 13% for 53 coordination numbers. No formation energy or thermal conductivity was compared.", "properties": {"density": {"bar": "met", "least_change_taken_as_resolved": "12%"}, "Young's modulus": {"bar": "missed, with an error in a change of 21% (23% among films), against a bar of 11% and 64% for predicting no change", "least_change_taken_as_resolved": "26%"}, "refractive index": {"bar": "missed, with an error in a change of 4.1% among films, against a bar of 3.5% and 19% for predicting no change", "least_change_taken_as_resolved": "7%"}, "dielectric constant κ": {"bar": "missed, with an error in a change of 37% (45% among films), against a bar of 15% and 90% for predicting no change", "least_change_taken_as_resolved": "57%"}, "Tauc gap": {"bar": "missed, with an error in a change of 23%, against a bar of 9% and 39% for predicting no change", "least_change_taken_as_resolved": "26%"}, "mean bond length": {"bar": "missed, with an error in a change of 2.7% among films, against a bar of 2% and 22% for predicting no change", "least_change_taken_as_resolved": "4%"}, "mean coordination number": {"bar": "missed, with an error in a change of 13% (15% among films), against a bar of 10% and 69% for predicting no change", "least_change_taken_as_resolved": "17%"}}}, "atoms_in_the_cell": {"Hf": 19, "O": 68, "Ti": 15}, "density_g_per_cm3": 7.227, "youngs_modulus_gpa": 109.856, "mean_coordination": 5.971, "mean_bond_length_angstrom": 2.025, "formation_energy_ev_per_atom": -3.532, "static_dielectric_constant": 25.854, "refractive_index": 2.241, "tauc_gap_ev": 4.132, "bulk_modulus_gpa": 105.414, "shear_modulus_gpa": 41.414, "electronic_dielectric_constant": 4.802, "hse06_gap_between_levels_at_gamma_ev": 4.049, "failures": [], "structure_from_the_learned_potential": {"cubic_cell_side_angstrom": 10.616, "positions_angstrom": {"Hf": [[5.242, 5.758, 8.981], [10.572, 7.667, 2.168], [8.18, 1.6, 4.613], [7.763, 8.914, 3.186], [5.836, 2.239, 9.542], [1.243, 1.486, 4.238], [3.801, 8.41, 3.5], [5.709, 3.177, 6.559], [8.647, 5.538, 10.061], [9.161, 6.536, 6.581], [7.947, 9.44, 7.445], [10.459, 8.285, 9.629], [4.976, 0.852, 3.666], [6.114, 6.544, 5.222], [0.374, 0.27, 7.492], [2.042, 5.384, 9.943], [7.795, 10.476, 10.469], [8.37, 2.707, 1.353], [0.618, 8.555, 5.134]], "O": [[10.428, 2.769, 1.281], [2.087, 3.75, 0.768], [7.101, 0.198, 3.568], [7.928, 2.926, 6.107], [1.762, 3.6, 8.808], [4.536, 7.708, 9.615], [4.096, 6.867, 4.713], [1.774, 8.309, 3.377], [6.93, 1.58, 0.53], [4.048, 10.046, 4.86], [3.581, 3.223, 6.403], [2.84, 9.83, 0.0], [4.888, 1.485, 7.758], [1.658, 7.388, 10.005], [9.576, 6.835, 8.569], [9.388, 9.966, 9.076], [7.218, 5.654, 8.657], [9.495, 7.185, 0.455], [5.879, 1.629, 5.293], [2.212, 1.098, 7.576], [10.011, 4.509, 3.623], [5.227, 4.482, 5.078], [8.833, 3.245, 9.841], [4.568, 7.417, 1.85], [6.231, 9.939, 6.632], [5.091, 6.377, 7.004], [0.227, 9.268, 0.904], [4.706, 3.859, 8.521], [3.823, 9.393, 7.796], [7.707, 3.039, 3.233], [0.997, 10.546, 5.552], [8.721, 6.965, 2.907], [7.903, 5.528, 5.165], [3.393, 2.014, 4.288], [1.688, 0.75, 2.37], [6.451, 6.451, 0.272], [4.105, 4.425, 2.626], [9.79, 9.045, 3.627], [0.694, 2.751, 5.697], [9.828, 8.745, 6.685], [2.158, 7.871, 6.257], [4.468, 9.977, 2.31], [5.504, 10.312, 10.413], [7.385, 0.841, 8.688], [10.538, 6.658, 5.132], [0.046, 4.888, 10.144], [1.718, 3.568, 3.487], [2.261, 5.112, 5.433], [1.044, 6.003, 1.89], [9.114, 0.657, 1.14], [8.402, 4.757, 1.373], [6.953, 3.225, 8.199], [10.052, 4.735, 6.799], [7.467, 7.688, 6.46], [9.926, 1.408, 3.758], [6.39, 5.735, 3.103], [0.899, 1.222, 10.185], [8.872, 0.587, 6.565], [4.482, 1.824, 1.941], [10.263, 2.073, 8.184], [6.17, 8.228, 4.073], [7.269, 9.041, 1.287], [7.159, 8.698, 9.307], [3.911, 5.366, 0.12], [2.963, 5.977, 8.222], [3.848, 1.95, 10.158], [1.232, 9.347, 8.486], [5.699, 3.782, 0.423]], "Ti": [[5.255, 5.771, 1.693], [4.6, 10.517, 6.689], [8.248, 5.204, 3.288], [3.17, 6.444, 6.427], [3.492, 3.88, 4.507], [0.186, 2.964, 9.829], [8.45, 2.198, 7.759], [3.1, 2.553, 8.045], [2.878, 8.715, 9.221], [3.953, 3.402, 1.029], [0.405, 0.542, 1.137], [5.959, 8.24, 0.009], [4.083, 0.316, 0.707], [0.41, 4.48, 5.326], [0.754, 4.237, 2.137]]}}, "structure_relaxed_by_dft": {"cubic_cell_side_angstrom": 10.609, "positions_angstrom": {"Hf": [[5.253, 5.748, 8.971], [10.571, 7.665, 2.181], [8.167, 1.59, 4.621], [7.748, 8.894, 3.176], [5.837, 2.231, 9.532], [1.247, 1.473, 4.246], [3.791, 8.396, 3.494], [5.709, 3.18, 6.551], [8.662, 5.542, 10.068], [9.114, 6.518, 6.619], [7.944, 9.456, 7.431], [10.468, 8.289, 9.627], [4.985, 0.837, 3.641], [6.096, 6.547, 5.222], [0.362, 0.269, 7.495], [2.044, 5.389, 9.944], [7.805, 10.479, 10.458], [8.375, 2.702, 1.367], [0.597, 8.541, 5.152]], "O": [[10.429, 2.771, 1.276], [2.087, 3.752, 0.776], [7.1, 0.189, 3.565], [7.898, 2.932, 6.102], [1.769, 3.6, 8.814], [4.551, 7.7, 9.593], [4.08, 6.867, 4.722], [1.755, 8.288, 3.394], [6.949, 1.592, 0.518], [4.051, 10.038, 4.84], [3.567, 3.199, 6.385], [2.846, 9.812, 10.568], [4.895, 1.491, 7.742], [1.664, 7.386, 10.004], [9.611, 6.817, 8.579], [9.395, 9.975, 9.069], [7.247, 5.679, 8.626], [9.49, 7.187, 0.459], [5.869, 1.647, 5.262], [2.207, 1.091, 7.584], [10.004, 4.495, 3.644], [5.2, 4.5, 5.091], [8.834, 3.251, 9.843], [4.528, 7.374, 1.862], [6.246, 9.973, 6.584], [5.089, 6.389, 7.013], [0.245, 9.258, 0.908], [4.706, 3.855, 8.488], [3.846, 9.39, 7.764], [7.706, 3.043, 3.242], [0.991, 10.531, 5.558], [8.711, 6.959, 2.91], [7.876, 5.516, 5.174], [3.388, 1.995, 4.264], [1.694, 0.743, 2.374], [6.449, 6.451, 0.261], [4.112, 4.4, 2.627], [9.774, 9.034, 3.641], [0.708, 2.747, 5.703], [9.812, 8.753, 6.7], [2.142, 7.862, 6.28], [4.456, 9.958, 2.286], [5.511, 10.322, 10.398], [7.393, 0.854, 8.669], [10.502, 6.641, 5.177], [0.055, 4.88, 10.16], [1.724, 3.561, 3.482], [2.239, 5.112, 5.434], [1.046, 5.999, 1.89], [9.109, 0.653, 1.157], [8.413, 4.754, 1.383], [6.949, 3.237, 8.21], [9.988, 4.695, 6.814], [7.457, 7.71, 6.427], [9.921, 1.416, 3.755], [6.385, 5.723, 3.101], [0.89, 1.217, 10.183], [8.882, 0.607, 6.547], [4.49, 1.809, 1.916], [10.259, 2.077, 8.183], [6.137, 8.217, 4.039], [7.26, 9.043, 1.274], [7.176, 8.712, 9.282], [3.913, 5.355, 0.114], [2.96, 5.983, 8.227], [3.843, 1.962, 10.135], [1.238, 9.337, 8.468], [5.698, 3.787, 0.41]], "Ti": [[5.242, 5.745, 1.694], [4.606, 10.527, 6.66], [8.228, 5.194, 3.297], [3.161, 6.438, 6.427], [3.471, 3.859, 4.519], [0.189, 2.96, 9.824], [8.447, 2.23, 7.756], [3.096, 2.546, 8.042], [2.88, 8.694, 9.173], [3.947, 3.392, 1.021], [0.405, 0.532, 1.148], [5.977, 8.235, 10.587], [4.071, 0.306, 0.691], [0.38, 4.476, 5.351], [0.75, 4.233, 2.146]]}}, "run_times": ["melt and quench on the learned potential PET-MAD-S 1.6 (with VASP's single points, to correct its pressure), 4 runs (99 atoms): 7,879 to 8,243 s each on 4 vCPUs (AMD EPYC).", "r²SCAN+rVV10 relaxation in VASP, 6 runs (99 to 102 atoms): 317 to 4,921 s each on 16 vCPUs (AMD EPYC, Intel Xeon).", "r²SCAN response to a field in VASP, 4 runs (99 to 102 atoms): 1,523 to 2,436 s each on 16 vCPUs (AMD EPYC).", "r²SCAN+rVV10 force constants in VASP, 4 runs (99 to 102 atoms): 743 to 2,047 s each on 16 vCPUs (AMD EPYC).", "r²SCAN+rVV10 elastic constants in VASP, 6 runs (99 to 102 atoms): 1,845 to 4,396 s each on 16 vCPUs (AMD EPYC, Intel Xeon).", "HSE06 levels in VASP, 4 runs (99 to 102 atoms): 198 to 542 s each on 16 vCPUs (AMD EPYC, Intel Xeon).", "r²SCAN optical spectrum in VASP, 4 runs (99 to 102 atoms): 709 to 1,212 s each on 16 vCPUs (AMD EPYC).", "melt and quench on the learned potential PET-MAD-S 1.6, 2 runs (102 atoms): 4,275 to 4,494 s each on 4 vCPUs (Intel Xeon)."]}